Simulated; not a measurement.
{"formula": "Sr2AgZn7", "space_group": "P-4m2", "property": "surface energy and work function", "of": {"face": "(1 0 0)", "terminations": ["SrAgZn3, with SrZn4 at 2.19 Å beneath it as cut", "SrZn4, with SrAgZn3 at 2.19 Å beneath it as cut"]}, "method": {"name": "r²SCAN on a slab", "program": "dft", "known_error": "In our r²SCAN tests, work functions were 0.2 eV too low on average and up to 0.7 (37 faces of 16 crystals), and five elements' mean surface energies within 21% of measurement; compounds' are untested."}, "notes": ["The surface stress is rough: in our test on one face of a metal, it went from 0.8 to 1.9 N/m with the mesh and the thickness.", "The cut breaks 23.6 Sr–Zn (3.35 to 3.48 Å), 10.7 Zn–Zn (2.56 to 3.10 Å), 6.4 Ag–Zn (2.62 to 3.10 Å) and 2.1 Sr–Ag (3.48 Å) bonds per nm², for the two new faces together.", "The slab's two sides differ, so its energy and stress are their means, and any pair of numbers is in the order of the terminations.", "The slab is bare and stoichiometric. A learned potential (PET-OMat) chose its cut and starting positions, from which r²SCAN relaxed it, with its middle held. A reconstruction may have been missed, and no other thickness was tried."], "structure": {"cell": {"a": 4.382, "c": 10.637}, "sites": [["Sr", "2g", 0, 0.5, 0.2541], ["Ag", "1a", 0, 0, 0], ["Zn", "1b", 0.5, 0.5, 0], ["Zn", "1c", 0.5, 0.5, 0.5], ["Zn", "1d", 0, 0, 0.5], ["Zn", "2g", 0, 0.5, 0.6253], ["Zn", "2g", 0, 0.5, 0.8655]], "relaxed_in": "r²SCAN", "starting_structure": "a calculated one from the Alexandria database", "slab": {"atoms": 30, "thickness_A": 13.1, "surface_cell": {"a": 4.38, "b": 10.64, "gamma": 90.0}}}, "values": {"mean_surface_energy_J_per_m2": 0.88, "work_function_eV": [3.51, 3.49], "mean_tensile_surface_stress_averaged_over_directions_N_per_m": 0.3, "outer_atoms_move_out_from_slab_middle_A": [{"Sr": -0.03, "Ag": -0.18, "Zn": {"least": -0.15, "greatest": 0.01}}, {"Sr": -0.03, "Zn": {"least": -0.27, "greatest": 0.02}}]}, "ground_state": {"method": "r²SCAN", "program": "dft", "energy_above_hull_meV_per_atom": 38, "magnetic_order": "none"}, "run_times": {"this_property": ["The learned potential PET-OMat, first guess at the structure, which DFT may not use (10 atoms): 10 s on 4 vCPUs (AMD EPYC).", "The learned potential PET-OMat, screening and relaxations of candidate slabs, 3 runs (at most 112 atoms): from 31 s (1 face) to 5.1 min (13 faces) on 16 vCPUs (AMD EPYC), summing to 6.3 min.", "r²SCAN relaxation in a fixed cell, 4 runs (cell with vacuum): from 16 s (10 atoms, 81 k-points, 4 steps) to 58 s (40 atoms, 18 k-points, 5 steps) on 16 vCPUs, summing to 2.4 min.", "r²SCAN single point, 5 runs: from 13 s (10 atoms, 1,183 k-points) to 72 s (30 atoms, 78 k-points, cell with vacuum) on 16 vCPUs, summing to 4.2 min.", "r²SCAN single point, 2 runs (10 atoms, 169 k-points, cell with vacuum): 40 to 44 s each on 4 vCPUs (AMD EPYC).", "Together these used 3.5 vCPU-hours.", "These runs were for 4 cuts of its faces together."]}}